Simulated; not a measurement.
{"defect": "interstitial H", "place": "1.6 Å into the amorphous SiO₂ from interface 1, β-Ga₂O₃(-201) under amorphous SiO₂", "stack": "amorphous SiO₂ on β-Ga₂O₃(-201)", "series": ["interstitial H in a stack of amorphous SiO₂ on β-Ga₂O₃(-201), by its depth at interface 1, β-Ga₂O₃(-201) under amorphous SiO₂"], "model": "The clean cell has 249 atoms and is 10.6 × 10.6 Å in the plane. It repeats 14 Å of β-Ga₂O₃ and 13 Å of amorphous SiO₂, with no vacuum. The periodic stack has 14 Å of β-Ga₂O₃(-201), at its own lattice, and 13 Å of amorphous SiO₂, with two abrupt interfaces and no hydrogen. The glass was melted and quenched between the crystal's faces, with springs to keep the crystal whole, on the learned potential NEP89, and then annealed on the learned potential PET-MAD, while a restraint kept the layers from polarising along the normal. This one was chosen from 8 that r²SCAN relaxed, by their energies, gaps, built-in fields and odd coordinations. r²SCAN aged it by keeping whichever of 210 local disturbances lowered it, and relaxed its atoms and its period. In r²SCAN its highest filled orbital is a tail state, mostly on one O atom. It is one model of many possible local structures. In HSE06 the clean stack has filled states on O up to 0.4 eV over the crystal's valence edge, which can take a hole from a defect.", "method": "Plane-wave PAW DFT in our DFT code, with waves that fade out about a cutoff of 510 eV and end at 561, the one k-point (¼, ¼, ¼) and 0.01 eV of Gaussian smearing. The meta-GGA r²SCAN and the screened hybrid HSE06 each relaxed all the atoms, at a fixed lattice. The learned potential PET-MAD, which knows no charge, relaxed 70 starts near this site and proposed 20 forms. Rough neutral single points, and then the relaxed states' orbitals, suggested which charges could be stable with the Fermi level between about -0.9 and 5.8 eV on HSE06's scale below. No charge past ±4 was tried, nor past ±2 in a cell that differs from the clean one only by an O atom or an added H. r²SCAN relaxed the likeliest forms, and some that were built by rule, with the charge +1, 0 or −1. In each charge that it held, it also relaxed any new form among the lowest two that another learned potential found from those forms and 32 or more distortions. That search had two rounds, whose starts and forms are counted together, repeats included. The second had more and other distortions, and handed up to twice as many forms to r²SCAN. HSE06 relaxed the lowest of them and further starts, with the charge +1, 0 or −1. Each charge's lowest state was then solved again, in every functional, with a free spin and a search for lower electronic states. A charge counts only if it stays at the defect. Its periodic images are removed by this study's own solution of Komsa and Pasquarello's model, with a Gaussian charge and a fitted dipole between layers of calculated permittivity, lined up at the far atoms. As a check, HSE06 relaxed each state again in a cell of twice the area, without that search. A layer's band edges are calculated apart, in the same functional on a k-mesh, and lined up by the potential at its inner atoms. They are the bulk material's, and lack a thin layer's confinement, though a monolayer's are those of the lone sheet. A crystal's have r²SCAN's shift from spin–orbit coupling, which nothing else has, and a glass's lie in the tails of its bands. No energy has vibrations or temperature.", "known_errors": "Against 10 measured levels of dangling bonds at Si and SiC under SiO₂, HSE06 was 0.58 eV off on average (28% of the gap). That failed our check, as it did no better between like cases than predicting no change. On Si its +1/0 levels were on average 0.31 eV too low (28%), and its 0/−1 levels 0.13 eV too high (12%). On SiC those of a C adatom over a second-layer C, which may not be the measured centre, were 2.01 eV too high (62%). Against 46 measured levels of main-group defects in bulk crystals, placed in the middle of such stacks' channels, HSE06 gave a value for 43, and was 0.13 eV off on average (7% of the gap). That missed our marks, but beat predicting no change between like cases. Against 24 measured levels of transition metals placed likewise, HSE06 was 0.18 eV off on average (13% of the gap). That passed our check. Against 9 measured levels in insulators, which are less surely assigned, HSE06 gave a value for 7, and was 0.54 eV off on average (8% of the insulator's calculated gap), mostly too low. That missed our marks, but beat predicting no change between like cases. Against 36 measured valence offsets at insulators, HSE06 was 0.73 eV off on average (36% of their size), mostly too low. That missed our marks, but beat predicting no change between like cases. HSE06's isotropic hyperfine couplings were a median of 22% from 9 measured ones. That missed our marks, but beat predicting no change between like cases. This stack's HSE06 barrier for holes from β-Ga₂O₃ into amorphous SiO₂, as a mean over its interfaces, is 0.39 eV (39%) under the median of 3 laboratories' measurements, which span 0.8 eV. A 4×4 k-mesh moved r²SCAN's formation energies of seven defects by up to 0.03 eV (about 1%) in a stack on Si that is 12 Å wide, and a Si vacancy's by 0.18 eV (about 5%) in one of 11 Å. The search for forms had one round unless the method says two, and it can miss a lower one, above all in a glass. After one round, a harder search put some charge over 0.1 eV lower in r²SCAN in 18 of 70 random defects, by 0.55 eV on average (19% of those formation energies) and up to 1.3. After two, a third round did so in 8 of 50 others, by 0.47 eV on average (23% of those formation energies) and up to 1.0. A state with fewer than two unpaired electrons had our DFT code's light search for lower electronic states, and its standard one lowered none of 180 such states. In 139 defects, VASP's r²SCAN levels on the same structures differed by 0.02 eV on average (0.8% of the first layer's HSE06 gap).", "notes": ["In HSE06's charge 0 the H is no atom or hydride, but still a proton on an anion, and each electron beyond charge +1 lies on the stack's own atoms beside it.", "The defect may have further levels in its own layer's wider gap, since a charge whose orbital lies in the bands of β-Ga₂O₃ can't be kept on it here.", "In charge +1 it lies 0.4 Å into the β-Ga₂O₃ from interface 1, β-Ga₂O₃(-201) under amorphous SiO₂.", "At a level outside the gap of β-Ga₂O₃, one of the two charges would in time give its carrier to those bands. It stays at the defect here, since this thin cell's gap is wider or its own atoms hold it."], "conventions": "Edges, levels and orbitals count from each functional's own valence edge of β-Ga₂O₃, where that layer comes nearest to the defect. A formation energy has the Fermi level there, and exchanges atoms with H₂ molecules. Atoms keep their numbers in the clean stack. The near atoms' places count from the defect's centre, with z across the layers. Each is at its periodic image nearest that, so a bond may cross the cell's edge. An IAO charge is an atom's charge in our DFT code's intrinsic atomic orbitals. A distortion includes any shift of whole layers against each other, which so small a cell can exaggerate.", "band_edges_eV": {"HSE06": {"β-Ga₂O₃": {"valence": 0.0, "conduction": 4.19}, "amorphous SiO₂": {"valence": -0.82, "conduction": 6.66}}, "HISS": {"β-Ga₂O₃": {"valence": 0.0, "conduction": 5.35}, "amorphous SiO₂": {"valence": -0.85, "conduction": 7.69}}, "TASK": {"β-Ga₂O₃": {"valence": 0.0, "conduction": 4.22}, "amorphous SiO₂": {"valence": -0.91, "conduction": 7.59}}, "r²SCAN": {"β-Ga₂O₃": {"valence": 0.0, "conduction": 3.02}, "amorphous SiO₂": {"valence": -0.82, "conduction": 5.54}}, "G₀W₀ from HSE06, in the bulk crystal, on HSE06's scale, with no like correction to the defect's levels": {"known_error": "G₀W₀'s edges aren't shown to be better than the hybrids'. It has no vertex terms or vibrations, its gap of Si is 1.41 eV, or 26% over the 1.12 measured at room temperature, and a start from r²SCAN made seven crystals' gaps 6 to 15% narrower.", "β-Ga₂O₃": {"valence": -1.09, "conduction": 4.38}}}, "lowest held charges as the Fermi level rises through the gap of β-Ga₂O₃": {"HSE06": ["+1"], "HISS": ["+1", "−1"], "TASK": ["+1", "−1"], "r²SCAN": ["+1"]}, "charge_transition_levels": [{"charges": "+1/0", "eV": {"HSE06": 5.0, "HISS": 5.71, "TASK": 4.44, "r²SCAN": 4.05}, "against β-Ga₂O₃": {"over the conduction edge": ["HSE06", "HISS", "TASK", "r²SCAN"]}, "in_HSE06": {"both_charges_can_be_the_lowest": false, "mass_weighted_distortion_angstrom_root_u": 8.8, "note": "The two charges differ in their bonds, so the distortion and any relaxation energy include that rebonding, which may have a barrier.", "from the edges of β-Ga₂O₃, eV": {"over_valence": 5.0, "under_conduction": -0.8}, "from the edges of amorphous SiO₂, eV": {"over_valence": 5.81, "under_conduction": 1.66}, "at the fixed atoms of charge 0": {"vertical_level_eV": 2.5, "relaxation_energy_eV": 2.49}, "eV in a cell of twice the area": 5.0}}, {"charges": "+1/−1", "eV": {"HSE06": 4.28, "HISS": 4.94, "TASK": 3.66, "r²SCAN": 3.33}, "against β-Ga₂O₃": {"over the conduction edge": ["HSE06", "r²SCAN"], "in the gap": ["HISS", "TASK"]}, "in_HSE06": {"both_charges_can_be_the_lowest": true, "mass_weighted_distortion_angstrom_root_u": 9.0, "note": "The two charges differ in their bonds, so the distortion and any relaxation energy include that rebonding, which may have a barrier.", "from the edges of β-Ga₂O₃, eV": {"over_valence": 4.28, "under_conduction": -0.08}, "from the edges of amorphous SiO₂, eV": {"over_valence": 5.09, "under_conduction": 2.38}, "eV in a cell of twice the area": 4.26}}, {"charges": "0/−1", "eV": {"HSE06": 3.56, "HISS": 4.18, "TASK": 2.87, "r²SCAN": 2.6}, "against β-Ga₂O₃": {"in the gap": ["HSE06", "HISS", "TASK", "r²SCAN"]}, "in_HSE06": {"both_charges_can_be_the_lowest": false, "mass_weighted_distortion_angstrom_root_u": 8.6, "note": "The two charges differ in their bonds, so the distortion and any relaxation energy include that rebonding, which may have a barrier.", "from the edges of β-Ga₂O₃, eV": {"over_valence": 3.56, "under_conduction": 0.64}, "from the edges of amorphous SiO₂, eV": {"over_valence": 4.37, "under_conduction": 3.1}, "at the fixed atoms of charge −1": {"vertical_level_eV": 0.59, "relaxation_energy_eV": 2.96}, "eV in a cell of twice the area": 3.53}}], "U = E(q+1) + E(q−1) − 2E(q), in eV, by q": {"0": {"HSE06": -1.44, "HISS": -1.52, "TASK": -1.58, "r²SCAN": -1.45}}, "charge_states": [{"charge": "+1", "formation_energy_eV": {"HSE06": -4.28, "HISS": -5.01, "r²SCAN": -3.36}, "in_HSE06": {"net_spin_moment_mu_B": 0, "atoms": [{"atom": "H250", "bonds_angstrom": {"O121": 0.963}, "iao_charge": 0.42}], "new_bonds_angstrom": {"O121–H250": 0.96}, "largest_move_of_a_host_atom_angstrom": {"within 5 Å": 0.14, "beyond": 0.06}, "included_correction_for_periodic_images_eV": 0.07, "near_atoms_angstrom": {"O185": [0.08, 0.15, -1.2], "O198": [-0.9, 0.78, 1.42], "Si152": [1.11, -1.12, -1.3], "O203": [-2.47, -0.45, -0.31], "O235": [0.5, -2.45, -0.57], "O246": [2.46, -0.45, -0.68], "Si171": [-2.43, 0.33, 1.06], "Ga58": [-1.89, -0.07, -1.99], "Ga57": [0.18, 1.82, -2.18], "Si169": [-0.53, 2.08, 2.29], "O205": [-0.1, 3.22, 1.17], "O145": [-1.61, 1.69, -2.52], "O138": [-0.92, -1.23, -3.08], "O232": [-0.82, -1.58, 3.1], "O132": [1.37, 0.95, -3.24], "O129": [1.68, -1.75, -2.77], "H250": [-4.45, 2.29, -1.98], "O121": [-4.37, 2.31, -2.94]}}, "change of HSE06's formation energy in a cell of twice the area, eV": 0.02, "higher_forms_without_the_electronic_search": {"r²SCAN": [{"eV_higher": 0.25, "net_spin_moment_mu_B": 0, "new_bonds_angstrom": {"O125–H250": 0.97}}, {"eV_higher": 0.71, "net_spin_moment_mu_B": 0, "new_bonds_angstrom": {"O185–H250": 1.0}, "broken_bonds_angstrom": {"Ga58–O185": 2.51}}, {"eV_higher": 1.05, "net_spin_moment_mu_B": 0, "new_bonds_angstrom": {"O149–H250": 0.98}}]}}, {"charge": "0", "formation_energy_eV": {"HSE06": 0.72, "HISS": 0.7, "r²SCAN": 0.69}, "in_HSE06": {"net_spin_moment_mu_B": 1, "atoms": [{"atom": "H250", "bonds_angstrom": {"O185": 0.975}, "iao_charge": 0.4}, {"atom": "Ga57", "bonds_angstrom": {"O145": 1.88, "O144": 1.882, "O132": 1.899}, "bond_angles_degrees": [102.2, 102.6, 103.2], "iao_charge": 0.78, "iao_charge_in_the_clean_stack": 1.19}, {"atom": "O185", "bonds_angstrom": {"H250": 0.975, "Si152": 1.646}, "bond_angles_degrees": [116.8], "iao_charge": -0.78, "iao_charge_in_the_clean_stack": -0.83}], "new_bonds_angstrom": {"O185–H250": 0.97}, "broken_bonds_angstrom": {"Ga57–O185": 2.54}, "largest_move_of_a_host_atom_angstrom": {"within 5 Å": 0.51, "beyond": 0.24}, "hirshfeld_spins": {"Ga57": 0.54}, "hyperfine_couplings_MHz": [{"atom": "Ga57", "isotope": "Ga-69", "isotropic": 4782.6, "principal_values": [4692.9, 4693.7, 4961.2]}, {"atom": "O144", "isotope": "O-17", "isotropic": -109.5, "principal_values": [-127.8, -100.8, -100.1]}, {"atom": "O145", "isotope": "O-17", "isotropic": -73.7, "principal_values": [-91.7, -65.0, -64.4]}, {"atom": "O132", "isotope": "O-17", "isotropic": -62.3, "principal_values": [-76.2, -55.4, -55.2]}], "localised_orbitals": [{"eV": 3.27, "spin": "up", "filling": 1.0, "share_on_the_near_atoms": 0.76, "largest_shares": {"Ga57": 0.5, "O144": 0.08}}], "included_correction_for_periodic_images_eV": 0.0, "near_atoms_angstrom": {"H250": [0.0, 0.0, 0.0], "O185": [0.13, -0.27, -0.93], "O198": [-0.91, 0.72, 1.39], "Si152": [1.27, -1.42, -1.22], "O203": [-2.49, -0.38, -0.38], "Si171": [-2.47, 0.31, 1.03], "O246": [2.59, -0.67, -0.63], "Ga57": [0.21, 2.05, -1.96], "Ga58": [-2.0, 0.0, -2.09], "O235": [0.73, -2.77, -0.51], "Si169": [-0.53, 2.0, 2.33], "O138": [-0.94, -1.17, -3.06], "O205": [-0.1, 3.17, 1.29], "O145": [-1.53, 1.69, -2.58], "O132": [1.3, 0.97, -3.08], "O232": [-0.79, -1.57, 3.11], "O129": [1.67, -1.8, -2.77], "O144": [0.51, 3.78, -2.63]}}, "change of HSE06's formation energy in a cell of twice the area, eV": 0.02}, {"charge": "−1", "formation_energy_eV": {"HSE06": 4.27, "HISS": 4.88, "r²SCAN": 3.3}, "in_HSE06": {"net_spin_moment_mu_B": 0, "atoms": [{"atom": "H250", "bonds_angstrom": {"Ga57": 1.528}, "iao_charge": -0.19}, {"atom": "Ga56", "bonds_angstrom": {"O144": 1.774, "O135": 1.792, "O142": 1.822, "O245": 2.227}, "bond_angles_degrees": [97.2, 99.9, 107.5, 113.1, 114.3, 120.6], "iao_charge": 1.15, "iao_charge_in_the_clean_stack": 1.15}, {"atom": "O102", "bonds_angstrom": {"Ga41": 1.853, "Ga46": 1.927, "Ga47": 2.02}, "bond_angles_degrees": [107.1, 123.8, 125.2], "iao_charge": -0.77, "iao_charge_in_the_clean_stack": -0.74}], "new_bonds_angstrom": {"Ga56–O245": 2.23, "Ga57–H250": 1.53}, "broken_bonds_angstrom": {"Ga56–O102": 2.86}, "largest_move_of_a_host_atom_angstrom": {"within 5 Å": 0.5, "beyond": 0.35}, "localised_orbitals": [{"eV": 1.22, "spin": "both", "filling": 1.0, "share_on_the_near_atoms": 0.79, "largest_shares": {"H250": 0.28, "O185": 0.24, "O138": 0.1, "O144": 0.09}}], "included_correction_for_periodic_images_eV": -0.01, "near_atoms_angstrom": {"O185": [-0.02, -0.19, -1.2], "O198": [-0.93, 0.82, 1.43], "Si152": [1.13, -1.29, -1.29], "H250": [0.57, 2.19, -0.51], "O203": [-2.55, -0.39, -0.3], "O246": [2.45, -0.54, -0.67], "Si171": [-2.46, 0.38, 1.05], "Ga57": [0.21, 1.86, -1.96], "Ga58": [-1.85, -0.1, -1.98], "O235": [0.65, -2.66, -0.54], "Si169": [-0.56, 2.08, 2.36], "O145": [-1.53, 1.63, -2.55], "O132": [1.31, 0.94, -3.17], "O205": [-0.07, 3.28, 1.37], "O232": [-0.82, -1.52, 3.14], "O138": [-1.0, -1.23, -3.22], "O129": [1.67, -1.83, -2.79], "O245": [2.44, 3.52, -0.21], "O144": [0.57, 3.67, -2.64], "Ga56": [2.25, 4.16, -2.33], "Ga46": [1.46, -3.65, -3.82], "O135": [3.46, 3.03, -3.02], "O142": [2.41, -4.67, -2.42], "Ga47": [-0.47, 4.7, -3.86], "O102": [0.91, -5.25, -4.74], "Ga41": [2.35, 4.23, -5.73]}}, "change of HSE06's formation energy in a cell of twice the area, eV": -0.01, "higher_forms_without_the_electronic_search": {"r²SCAN": [{"eV_higher": 0.53, "net_spin_moment_mu_B": 0, "new_bonds_angstrom": {"Ga48–H250": 1.52, "Ga59–O104": 2.05}, "broken_bonds_angstrom": {"Ga47–O124": 2.6, "Ga48–O103": 3.88, "Ga48–O110": 3.93, "Ga48–O112": 3.31, "Ga59–O220": 3.67}}, {"eV_higher": 1.08, "net_spin_moment_mu_B": 0, "new_bonds_angstrom": {"Ga57–Si181": 2.66, "O185–H250": 0.98}, "broken_bonds_angstrom": {"Ga57–O185": 2.71, "Ga58–O185": 2.52, "Ga59–O220": 2.65}}, {"eV_higher": 1.85, "net_spin_moment_mu_B": 0, "new_bonds_angstrom": {"Ga58–H250": 1.83, "Ga59–O203": 2.23, "Si171–H250": 1.61}}]}}], "agreement_of_the_functionals": {"formation_energies_of_one_sign": "3 of 3"}, "run_times": ["r²SCAN relaxation in our DFT code (249 atoms): 51 s on 16 vCPUs (AMD EPYC).", "search of the defect's forms with the learned potential PET-MAD, 2 runs (250 atoms): 247 to 478 s each on 16 vCPUs (AMD EPYC).", "r²SCAN single point with a search for lower states in our DFT code (249 atoms): 101 s on 16 vCPUs (AMD EPYC).", "r²SCAN rough single points on the proposed forms in our DFT code, 3 runs (250 atoms): 76 to 170 s each on 16 vCPUs (AMD EPYC 9755, Intel Xeon 6975P-C).", "r²SCAN relaxation in our DFT code, 24 runs (249 to 250 atoms): 11 to 39 s each on one H100.", "relaxations with a learned potential, and not DFT, 6 runs (250 atoms): 8 to 15 s each on one shared H100.", "r²SCAN single point with a search for lower states in our DFT code, 3 runs (250 atoms): 12 to 14 s each on one H100.", "HSE06 relaxation in our DFT code (249 atoms): 293 s on 16 vCPUs (AMD EPYC).", "HSE06 single point with a search for lower states in our DFT code (249 atoms): 37 s on one H200.", "HSE06 relaxation in our DFT code, 6 runs (250 to 499 atoms): 14 to 76 s each on one H100.", "HSE06 single point with a search for lower states in our DFT code, 5 runs (250 atoms): 35 to 120 s each on one H100.", "HISS single point with a search for lower states in our DFT code, 4 runs (249 to 250 atoms): 49 to 61 s each on one H100.", "TASK single point with a search for lower states in our DFT code, 3 runs (250 atoms): 12 to 14 s each on one H100.", "TASK single point with a search for lower states in our DFT code (249 atoms): 143 s on 16 vCPUs (AMD EPYC).", "HSE06 relaxation in our DFT code (498 atoms): 26 s on one H200."]}